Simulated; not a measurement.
{"formula": "Ba3CaNb2O9", "space_group": "P-3m1", "property": "electronic permittivity and Born charges", "method": {"name": "HSE06 perturbation theory, with the ions held, on the structure from r²SCAN", "program": "dft", "known_error": "In our tests of HSE06 on 19 crystals without moments, the electronic permittivity was typically 2% from the measured one, and at worst 35% too low."}, "notes": ["The indices and the reflectance, at normal incidence, hold well below the gap and above the vibrations, and the polarisability is by Clausius and Mossotti's relation. A single permittivity is a mean over directions, and the single index and the reflectance follow from the mean electronic permittivity. The principal indices are listed lowest first, and the birefringence is their spread.", "Tensors have x along a and y in the plane of a and b, and a Born tensor is that of the atom at its site's listed position, with a row for each direction of the field. An element's sites are numbered in the structure's order.", "The structure's stability wasn't tested in HSE06.", "The remaining notes are on the crystal's structure and ground state.", "In a wide-gap oxide of Ti, V, Nb, Ta, Mo or W, the gap in r²SCAN is typically 0 to 15% below the measured edge of absorption, by our tests."], "structure": {"cell": {"a": 5.913, "c": 7.303}, "sites": [["Ba", "1a", 0, 0, 0], ["Ba", "2d", "1/3", "2/3", 0.3271], ["Ca", "1b", 0, 0, 0.5], ["Nb", "2d", "1/3", "2/3", 0.8295], ["O", "3e", 0.5, 0, 0], ["O", "6i", 0.177, 0.823, 0.6867]], "relaxed_in": "r²SCAN", "starting_structure": "a calculated one from the Materials Project"}, "values": {"electronic_permittivity": 4.17, "refractive_index": 2.04, "principal_refractive_indices": [2.015, 2.057, 2.057], "birefringence": 0.041, "reflectance_below_the_gap": 0.117, "electronic_polarisability_Å3_per_formula_unit": 27.1, "electronic_permittivity_tensor": [[4.23, 0, 0], [0, 4.23, 0], [0, 0, 4.06]], "born_charges_e": [{"site": "Ba1", "mean": 2.7, "tensor": [[3.02, 0, 0], [0, 3.02, 0], [0, 0, 2.06]]}, {"site": "Ba2", "mean": 2.76, "tensor": [[2.64, 0, 0], [0, 2.64, 0], [0, 0, 3.0]]}, {"site": "Ca", "mean": 3.07, "tensor": [[2.96, 0, 0], [0, 2.96, 0], [0, 0, 3.3]]}, {"site": "Nb", "mean": 6.59, "tensor": [[6.87, 0, 0], [0, 6.87, 0], [0, 0, 6.02]]}, {"site": "O1", "mean": -2.91, "tensor": [[-1.85, 0, 0], [0, -4.17, -1.57], [0, -1.36, -2.72]]}, {"site": "O2", "mean": -2.62, "tensor": [[-3.03, 0.64, -0.84], [0.64, -2.29, 0.49], [-0.87, 0.5, -2.54]]}]}, "ground_state": {"method": "r²SCAN", "program": "dft", "energy_above_hull_meV_per_atom": 0, "magnetic_order": "none"}, "run_times": {"this_property": ["HSE06 single point (15 atoms, 18 k-points): 10 s on 16 vCPUs (AMD EPYC).", "HSE06 DFPT permittivity and Born charges with their ground state (15 atoms, 18 k-points, further k-points of its own for the field's response): 47 s on 16 vCPUs (AMD EPYC).", "Together these used 15 vCPU-minutes."]}}